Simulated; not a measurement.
{"series": "Cl between two crystals of MoSi2(110)", "what_changes": "its amount", "about": "These values are gathered from the members' own records, and the series may have further members that aren't given here. A pair of members is compared in the methods that have both. The methods disagree on it if two put it in opposite orders, each by more than any stated margin, and it's otherwise too close to tell if one is within that margin. Signs are counted likewise. A percentage is null where the mean size is within the margin. Agreement between methods doesn't show that they're right.", "quantities": [{"quantity": "the specific resistance at 300 K, in fΩ m²", "methods_and_checks": ["Landauer transmission at zero bias between perfect leads, by plane-wave DFT, with every method on one structure. The value is 1/G − (1/G₁ + 1/G₂)/2, where G₁ and G₂ are the ballistic conductances of the two leads alone. A join with foreign atoms is in the lowest form that was found with the conductors' faces free to rearrange, and not as a process would leave it. Leads of one conductor are aligned or twinned, so their clean join has no ordinary grain boundary and little or no resistance, whereas two conductors' has its own. Its values can differ twofold between nearly tied forms, or between repeats. This method missed its lab check. On sharp joins of 27 pairs of elemental metals, the main method differed from the resistances measured in cold, mostly sputtered multilayers by a factor of 1.8 on average, with 16 too high, and several off by over threefold. A magnet counted by a quarter of the sum of its two spins' resistances. Without the 4 pairs that mix most in those samples the mean factor was 1.6. Where two pairs' measurements differ by over 75%, it ordered them rightly 83% of the time. Through a layer of h-BN it was many orders of magnitude under the one measurement, whose transferred sheet may not have been in clean contact. We found no usable measurement for a conducting liner, a residue or a compound's join."], "members": [{"member": "about 3 Cl atoms per nm²", "note": "It has 2.8 per nm². From the bottom up, the repeat's layers of atoms around the Cl are 8 Si + 4 Mo / 6 Si + 3 Mo + 2 Cl / 8 Si + 4 Mo, with 2.3 and 2.3 Å between their mean heights. The plane there that the fewest bonds between the leads' atoms cross has 75% as many as in the lower crystal, counting a bond as fading from 2.68 to 3.0 Å. In r²SCAN, PBEsol and LAK: a crystal has few channels. Other forms, in r²SCAN: 9.43 (0.00 J/m² higher) and 5.76 (0.09 J/m² higher).", "r²SCAN": 9.46, "PBEsol": 10.8, "LAK": 8.68}, {"member": "about 7.5 Cl atoms per nm²", "note": "It has 7.1 per nm². From the bottom up, the repeat's layers of atoms around the Cl are 8 Si + 4 Mo / 5 Cl / 8 Si + 4 Mo, with 2.5 and 2.5 Å between their mean heights. One plane there is crossed by no bond of under 3.0 Å between the leads' atoms. In r²SCAN, PBEsol and LAK: a crystal has few channels. Other forms, in r²SCAN: 30.5 (0.03 J/m² higher) and 35.7 (0.03 J/m² higher).", "r²SCAN": 24.0, "PBEsol": 17.2, "LAK": 32.5}, {"member": "about 12 Cl atoms per nm²", "note": "It has 11.3 per nm². From the bottom up, the repeat's layers of atoms around the Cl are 8 Si + 4 Mo / 4 Cl + 1 Mo + 1 Si (over 0.6 Å) / 1 Si / 4 Cl / 8 Si + 4 Mo, with 2.4, 1.1, 1.3 and 2.6 Å between their mean heights. One plane there is crossed by no bond of under 3.0 Å between the leads' atoms. r²SCAN's resistance is with spin, and with moments of up to 0.9 μB at or near the join. Without spin the same structure has 71.3 fΩ m² (46% less). PBEsol and LDA kept moments too, so the value without spin needn't be the truer one. In r²SCAN, PBEsol and LDA: a crystal has few channels. The largest moment between the leads is 0.9 μB in r²SCAN, 0.7 μB in PBEsol and 0.6 μB in LDA. Other forms, in r²SCAN: 1.24e+03 (0.06 J/m² higher, and with no moments) and 1.01e+03 (0.06 J/m² higher, and with no moments).", "r²SCAN": 131.0, "PBEsol": 80.6, "LDA": 73.2}], "agreement": {"margin": 0.02, "all methods": {"on_each_member's_sign": {"agree": 3, "disagree": 0}, "on_each_pair's_order": {"agree": 3, "disagree": 0}}, "PBEsol against r²SCAN": {"on_each_member's_sign": {"agree": 3, "disagree": 0}, "on_each_pair's_order": {"agree": 3, "disagree": 0}, "mean_difference": -18.6, "mean_absolute_difference_as_percent_of_the_mean_size": 35.6, "mean_absolute_difference_in_changes_between_members_as_percent_of_their_mean_size": 42.6}, "LAK against r²SCAN": {"on_each_member's_sign": {"agree": 2, "disagree": 0}, "on_each_pair's_order": {"agree": 1, "disagree": 0}, "mean_difference": 3.86, "mean_absolute_difference_as_percent_of_the_mean_size": 27.7, "mean_absolute_difference_in_changes_between_members_as_percent_of_their_mean_size": 63.8}}}, {"quantity": "the least work of separation that was found, with the foreign atoms free to take either face, in J/m²", "methods_and_checks": ["Plane-wave DFT, at 0 K, with the other methods as single points. A join with foreign atoms is in the lowest form that was found with the conductors' faces free to rearrange, and not as a process would leave it. Leads of one conductor are aligned or twinned, so their clean join has no ordinary grain boundary and little or no resistance, whereas two conductors' has its own. Its values can differ twofold between nearly tied forms, or between repeats. The work of separation is the least that was found for a cut at the join, with the foreign atoms free to take any place on either face, so a fast crack may need more. The leads' atoms only relax after each such move, though that can rebuild a face. None comes from or goes to the bulk on parting, so the faces keep any vacancies of the join. Works of adhesion missed our lab check, on 12 similar pairs, nearly all with Cu. Clean cells at 0 K differed from the measurements, most of which were made hot, by 99% of their size on average (10 too high)."], "members": [{"member": "about 3 Cl atoms per nm²", "note": "It has 2.8 per nm². From the bottom up, the repeat's layers of atoms around the Cl are 8 Si + 4 Mo / 6 Si + 3 Mo + 2 Cl / 8 Si + 4 Mo, with 2.3 and 2.3 Å between their mean heights. The plane there that the fewest bonds between the leads' atoms cross has 75% as many as in the lower crystal, counting a bond as fading from 2.68 to 3.0 Å. On parting, 1 Si of the leads moved by over 1 Å (up to 2.8), and the work includes whatever that rebuilding gains.", "r²SCAN": 2.53, "PBEsol": 3.0, "RPBE": 2.05}, {"member": "about 7.5 Cl atoms per nm²", "note": "It has 7.1 per nm². From the bottom up, the repeat's layers of atoms around the Cl are 8 Si + 4 Mo / 5 Cl / 8 Si + 4 Mo, with 2.5 and 2.5 Å between their mean heights. One plane there is crossed by no bond of under 3.0 Å between the leads' atoms. A small or negative work, as in RPBE, is unsure, since these methods have no long-range dispersion and only r²SCAN relaxed the gap.", "r²SCAN": 0.55, "PBEsol": 0.62, "RPBE": 0.14}, {"member": "about 12 Cl atoms per nm²", "note": "It has 11.3 per nm². From the bottom up, the repeat's layers of atoms around the Cl are 8 Si + 4 Mo / 4 Cl + 1 Mo + 1 Si (over 0.6 Å) / 1 Si / 4 Cl / 8 Si + 4 Mo, with 2.4, 1.1, 1.3 and 2.6 Å between their mean heights. One plane there is crossed by no bond of under 3.0 Å between the leads' atoms. On parting, 1 Si of the leads moved by over 1 Å (up to 2.0), and the work includes whatever that rebuilding gains. A small or negative work, as in r²SCAN and RPBE, is unsure, since these methods have no long-range dispersion and only r²SCAN relaxed the gap. A negative one can mean that the rearranged halves lie lower, or that the faces repel at that gap in that method.", "r²SCAN": 0.13, "PBEsol": 0.15, "RPBE": -0.09}], "agreement": {"margin": 0.05, "all methods": {"on_each_member's_sign": {"agree": 2, "disagree": 1}, "on_each_pair's_order": {"agree": 3, "disagree": 0}}, "PBEsol against r²SCAN": {"on_each_member's_sign": {"agree": 3, "disagree": 0}, "on_each_pair's_order": {"agree": 3, "disagree": 0}, "mean_difference": 0.187, "mean_absolute_difference_as_percent_of_the_mean_size": 17.4, "mean_absolute_difference_in_changes_between_members_as_percent_of_their_mean_size": 18.8}, "RPBE against r²SCAN": {"on_each_member's_sign": {"agree": 2, "disagree": 1}, "on_each_pair's_order": {"agree": 3, "disagree": 0}, "mean_difference": -0.37, "mean_absolute_difference_as_percent_of_the_mean_size": 34.6, "mean_absolute_difference_in_changes_between_members_as_percent_of_their_mean_size": 10.8}}}]}